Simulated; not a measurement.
{"formula": "GaHTe", "space_group": "Cm", "property": "spin–orbit splittings at the band edges", "method": {"name": "r²SCAN with spin–orbit coupling", "program": "dft", "known_error": "In our tests on 11 semiconductors with no atom heavier than tellurium, r²SCAN's split-off energies were typically 5% under the measured ones (in Carrier and Wei, arXiv:cond-mat/0403409), while its gaps are usually too narrow, and its spin splittings have had only one test against measurement (Sakano et al., arXiv:1205.3005)."}, "notes": ["The bands, and so the gap, were made self-consistent with spin–orbit coupling, with no atom moved.", "Coordinates of k are in the reciprocal axes of the conventional cell.", "The remaining notes are on the crystal's structure and ground state.", "The gap in r²SCAN+rVV10 is typically 20 to 30% too narrow, by our tests.", "With spin–orbit coupling a gap in r²SCAN+rVV10 is usually too narrow, so it needn't be nearer the real one than the gap without."], "values": {"r²SCAN_gap_without_the_coupling_eV": 1.6, "r²SCAN_gap_with_the_coupling_eV": 1.46, "valence_top_at": "Γ", "conduction_bottom_at": "near k = (1, 0.01, −0.5)", "valence_spin_splitting_meV": 0, "valence_spin_splitting_coefficient_α_eV_Å": "under 0.05", "conduction_spin_splitting_meV": 35, "conduction_spin_splitting_coefficient_α_eV_Å": 0.82}, "structure": {"cell": {"a": 7.041, "b": 4.064, "c": 10.735, "beta": 90.3}, "sites": [["Ga", "2a", 0, 0, 0], ["Ga", "2a", 0.0017, 0, 0.226], ["H", "2a", 0.0431, 0, 0.6246], ["H", "2a", 0.9435, 0, 0.6008], ["Te", "2a", 0.6658, 0, 0.8827], ["Te", "2a", 0.6693, 0, 0.3432]], "relaxed_in": "r²SCAN+rVV10", "starting_structure": "a calculated one from the Open Quantum Materials Database"}, "ground_state": {"method": "r²SCAN+rVV10", "program": "dft", "energy_above_hull_meV_per_atom": 20, "magnetic_order": "none"}, "notes_on_the_results": {"notes": ["Without the coupling, neither edge is a threefold level that lies clear of the other bands, so no split-off energy is given.", "Spins at the valence edge: the band's two branches lie within 1 meV of each other. Near Γ they have no splitting that is linear in k, or one with a coefficient under 0.05 eV Å. The fit gives about 0.021, which is too small to be resolved here.", "Spins at the conduction edge: the band's two branches lie 35 meV apart. The edge lies 0.022 Å⁻¹ from the zone-boundary point k = (1, 0, −0.5), where time reversal makes them meet, and 7.2 meV lower than the band there. Near that point they part by 2αk, with a linear coefficient α of 0.82 eV Å along [0 1 0] and next to nothing across it. The spins keep mostly to one axis, along [0 0 1]. Their component along it makes up 99% of their squared length, with each direction of k weighted by its splitting squared. Rashba's pattern makes up 42% of the spins' squared length, with the same weights.", "The remaining notes are on the crystal's structure and ground state.", "The crystal's relaxation began in space group P1 with 6 atoms in the primitive cell, and ended within 0.03 Å of the higher symmetry of space group Cm."]}, "run_times": {"this_property": ["r²SCAN single point, 2 runs (6 atoms): 16 s (72 k-points) and 31 s (270 k-points) on 4 vCPUs (Intel Xeon).", "r²SCAN single point with band energies, 3 runs (6 atoms, 72 k-points): from 14 s (bands at 52 k-points) to 34 s (bands at 214 k-points) on 4 vCPUs (Intel Xeon), summing to 66 s.", "r²SCAN+SOC single point with band energies (6 atoms, 72 k-points, with a search for the band edges over many further k-points): 24 s on 16 vCPUs (Intel Xeon).", "Together these used 14 vCPU-minutes."]}}